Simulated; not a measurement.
{"formula": "CaLaAgAu", "space_group": "F-43m", "property": "Mössbauer parameters", "of": {"nucleus": "197Au"}, "method": {"name": "r²SCAN", "program": "dft", "known_error": "In our tests on ten salts, and no alloy, its splittings missed the measured ones by 0.4 mm/s on average, and by as much where they were small."}, "notes": ["The parameters are for atoms at rest. They are calculated with harder PAW data than usual. Velocities are for the γ ray of 77.3 keV.", "The line was fitted to shifts from −1.47 to +2.45 mm/s, so one outside that range may be further off.", "The values leave out spin–orbit coupling."], "values": {"sites": {"Au": {"isomer_shift_mm_per_s": null, "quadrupole_splitting_mm_per_s": 0}}}, "structure": {"cell": {"a": 7.43}, "sites": [["Ca", "4a", 0, 0, 0], ["La", "4b", 0.5, 0.5, 0.5], ["Ag", "4c", 0.25, 0.25, 0.25], ["Au", "4d", 0.75, 0.75, 0.75]], "relaxed_in": "r²SCAN", "starting_structure": "a calculated one from the Alexandria database"}, "ground_state": {"method": "r²SCAN", "program": "dft", "energy_above_hull_meV_per_atom": 16, "magnetic_order": "none"}, "notes_on_the_results": {"notes": ["At Au the isomer shift comes out as +6.33 mm/s.", "By Löwdin's projections, Au's d orbitals hold 9.63 electrons. These counts move charge from anions to cations, so they compare only between sites with like neighbours, and to about 0.03 electron.", "The isomer shift is against a source in Pt, from the density at the nucleus by a straight line that is fitted to the measured shifts of 12 sites. It misses those by nearly a fifth of their range, so the shift isn't given as a value."]}, "run_times": {"this_property": ["r²SCAN single point with electric field gradients, 2 runs (4 atoms, 800 eV cutoff): 45 s (16×16×16 k-mesh) and 92 s (21×21×21 k-mesh) on 4 vCPUs (AMD EPYC).", "r²SCAN single point (4 atoms, 13×13×13 k-mesh): 14 s on 4 vCPUs (AMD EPYC).", "Together these used 10 vCPU-minutes."]}}